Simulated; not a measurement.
{"formula": "La2CoPdO6", "space_group": "P2_1/c", "property": "orbital make-up of the electronic states", "method": {"name": "r²SCAN+U (U = 2.3 eV on Co), with Löwdin's projections of the states", "program": "our DFT code", "known_error": "In our tests on eleven compounds of Cr to Ni, VASP's U, which acts on other orbitals than our DFT code's, gave the d states 1 to 9 points more of the valence edge, in one made the lowest empty state another band's, and moved the d states' centre up by up to 0.4 eV and the anion's p down by up to 0.6 in the five where those were compared, while another choice of orbitals often changes a share by 10 to 60% of itself."}, "notes": ["Our DFT code projects the states on free atoms' orbitals, made orthogonal by Löwdin's method, and our own script averages over energy, so counts and shares are approximate.", "A shell's centre is the mean energy of the middle 80% of its filled states, over all its element's atoms, and its marks are the means around their 10% and 90% points. Its count includes its share of the bonds, so a formally empty shell has one too.", "What a shell has below the lowest energy that is counted, as in the 2s bands of N, O and F, is left out, so its count can be short.", "Energies are from the valence-band top, and states are counted down to −12 eV. A shell may have gaps between its marks, so its centre is a mean and needn't be a level. Weight in a distant band can pull a mark far out, and the centre too.", "The U lowers the filled states of the shell that it acts on and raises the empty ones, so these figures depend on its size.", "The shares of the highest filled and the lowest empty state are means over any states that are degenerate with them. Those within 0.3 eV can differ, since a flatter band nearby can outweigh that state.", "The rest of the states lies in shells that aren't named, such as most elements' outer s, or in no orbital, as between the atoms. Most metals' empty p shells aren't projected on, so their neighbours' counts and shares take in part of that weight.", "The d shell of La is wide enough to take in part of the neighbours' states, so its weight in the filled states can be too high.", "The f shell of La is empty in the free atom, so its count is mixed in from other states, and its weight in the filled states depends much on the projection.", "The remaining notes are on the crystal's structure and ground state.", "In our tests on oxides, the gap in r²SCAN with a U missed measured ones by 0.5 eV on average, and was about as often too wide as too narrow.", "r²SCAN+U can choose the wrong magnetic order, or give one to a crystal that really has none."], "caution": "The crystal's structure or ground state is in some doubt; see the notes after the results.", "values": {"filled_shells": {"La 5d": {"electrons_per_atom": 1.1, "centre_eV": -3.28, "lower_mark_eV": -5.4, "upper_mark_eV": -1.2}, "La 4f": {"electrons_per_atom": 0.2, "centre_eV": -2.31, "lower_mark_eV": -4.7, "upper_mark_eV": -0.8}, "Co 3d": {"electrons_per_atom": 7.1, "centre_eV": -2.92, "lower_mark_eV": -5.5, "upper_mark_eV": -0.4}, "Pd 4d": {"electrons_per_atom": 7.9, "centre_eV": -3.86, "lower_mark_eV": -6.0, "upper_mark_eV": -0.8}, "O 2p": {"electrons_per_atom": 4.9, "centre_eV": -2.86, "lower_mark_eV": -5.5, "upper_mark_eV": -0.9}}, "shares_within_0.3_eV_of_the_valence_band_top_percent": {"Co 3d": 43, "O 2p": 43, "Pd 4d": 9, "La 5d": 2, "La 4f": 1, "the rest": 2}, "shares_within_0.3_eV_of_the_conduction_band_bottom_percent": {"Pd 4d": 41, "O 2p": 39, "Co 3d": 5, "La 5d": 2, "La 4f": 1, "the rest": 11}, "shares_of_the_highest_filled_state_percent": {"O 2p": 47, "Co 3d": 41, "Pd 4d": 8, "La 5d": 1, "La 4f": 1, "the rest": 2}, "shares_of_the_lowest_empty_state_percent": {"Pd 4d": 42, "O 2p": 38, "Co 3d": 3, "La 4f": 2, "La 5d": 1, "the rest": 14}}, "structure": {"cell": {"a": 5.567, "b": 5.666, "c": 9.663, "beta": 125.21}, "sites": [["La", "4e", 0.24, 0.0439, 0.7501], ["Co", "2a", 0, 0, 0], ["Pd", "2d", 0.5, 0, 0.5], ["O", "4e", 0.1654, 0.2054, 0.4561], ["O", "4e", 0.2484, 0.7121, 0.4537], ["O", "4e", 0.336, 0.0214, 0.2518]], "relaxed_in": "r²SCAN+U (U = 2.3 eV on Co)", "starting_structure": "a calculated one from the Alexandria database"}, "ground_state": {"method": "r²SCAN+U", "program": "our DFT code", "energy_above_hull_meV_per_atom": 0, "magnetic_order": "antiferromagnetic"}, "notes_on_the_results": {"notes": ["The remaining notes are on the crystal's structure and ground state.", "The electrons with a U may settle in several states, and this is the lowest that a search found in this cell."]}, "run_times": {"this_property": ["Our DFT code, r²SCAN+U single point with density of states (40 atoms, 45 k-points, 360-point k-mesh for the density of states, spin-polarised): 3.4 min on 16 vCPUs (AMD EPYC)."]}}